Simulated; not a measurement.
{"formula": "BaZn(BO3)F", "space_group": "P-6", "property": "Seebeck coefficient against doping and temperature", "of": {"carriers": "holes"}, "method": {"name": "Boltzmann equation at a constant relaxation time, on r²SCAN's bands with spin–orbit coupling", "program": "The DFT code and BoltzTraP2 26.3.1"}, "notes": ["BoltzTraP2 interpolated the bands from 183 k-points that symmetry leaves distinct, and misses further points near the edges by about 1 meV.", "Each mass is that of one parabolic band with as many holes and the same conductivity or Seebeck coefficient.", "The values without an axis are for grains of all orientations side by side.", "While one sign of carrier conducts, the coefficient depends on how the relaxation time changes with energy, and not on its length. The second set of values has scattering in proportion to the density of states, which in doped crystals missed measurements by more, nearly always falling short, and sometimes had the wrong sign.", "Doping only moves the Fermi level in the static crystal's bands, which is crude at 10²¹ per cm³. Phonon drag and polarons are left out, and whether the crystal can be so doped or so heated isn't calculated.", "The remaining notes are on the crystal's structure and ground state.", "The gap in r²SCAN is typically 20 to 30% too narrow, by our tests."], "caution": "Some of these results are doubtful; see the notes after them.", "structure": {"cell": {"a": 5.062, "c": 4.294}, "sites": [["Ba", "1a", 0, 0, 0], ["Zn", "1d", "1/3", "2/3", 0.5], ["B", "1f", "2/3", "1/3", 0.5], ["O", "3k", 0.3837, 0.074, 0.5], ["F", "1c", "1/3", "2/3", 0]], "relaxed_in": "r²SCAN", "starting_structure": "a measured one from the Crystallography Open Database"}, "values": {"net_doping_per_cm3": [1e+18, 1e+19, 1e+20, 1e+21], "seebeck_coefficient_microvolt_per_K": {"300 K": [683, 486, 296, 147], "600 K": [813, 615, 418, 231], "900 K": [854, 656, 457, 261]}, "seebeck_coefficient_with_scattering_by_density_of_states_microvolt_per_K": {"300 K": [576, 379, 192, 54], "600 K": [732, 534, 339, 173], "900 K": [823, 625, 428, 246]}, "seebeck_coefficient_by_axis_microvolt_per_K": {"a": {"300 K": [681, 484, 293, 141], "600 K": [804, 605, 408, 220], "900 K": [845, 646, 448, 252]}, "c": {"300 K": [700, 503, 317, 196], "600 K": [865, 667, 470, 281], "900 K": [892, 694, 495, 297]}}, "conductivity_over_relaxation_time_1e18_per_ohm_m_s": {"300 K": [0.011, 0.11, 1.1, 8.6], "600 K": [0.007, 0.07, 0.69, 6.4], "900 K": [0.0056, 0.056, 0.56, 5.3]}, "conductivity_over_relaxation_time_by_axis_1e18_per_ohm_m_s": {"a": {"300 K": [0.014, 0.14, 1.4, 11], "600 K": [0.0089, 0.088, 0.87, 7.9], "900 K": [0.0067, 0.067, 0.67, 6.3]}, "c": {"300 K": [0.0036, 0.036, 0.35, 3.1], "600 K": [0.0033, 0.033, 0.33, 3.3], "900 K": [0.0033, 0.033, 0.33, 3.3]}}, "fermi_level_below_the_valence_band_top_eV": {"300 K": [-0.13, -0.07, -0.01, 0.07], "600 K": [-0.35, -0.23, -0.11, 0.02], "900 K": [-0.59, -0.41, -0.23, -0.05]}, "conductivity_mass_in_electron_masses": {"300 K": [2.6, 2.6, 2.7, 3.3], "600 K": [4.0, 4.0, 4.1, 4.4], "900 K": [5.0, 5.1, 5.1, 5.3]}, "seebeck_mass_in_electron_masses": {"300 K": [4.4, 4.4, 4.6, 5.9], "600 K": [5.9, 5.9, 6.0, 6.2], "900 K": [5.4, 5.4, 5.4, 5.3]}, "highest_power_factor_over_relaxation_time_1e10_W_per_m_K2_s": {"300 K": 19, "600 K": 34, "900 K": 36}, "doping_at_that_power_factor_per_cm3": {"300 K": 1e+21, "600 K": 1e+21, "900 K": 1e+21}, "seebeck_coefficient_at_that_power_factor_microvolt_per_K": {"300 K": 147, "600 K": 231, "900 K": 261}, "gap_of_these_bands_eV": 4.24}, "ground_state": {"method": "r²SCAN", "program": "dft", "energy_above_hull_meV_per_atom": 8, "magnetic_order": "none"}, "notes_on_the_results": {"notes": ["The bands have a gap of 4.24 eV, against a gap of 4.25 eV without spin–orbit coupling.", "Within 0.3 eV of their top, the valence bands have maxima at K (2 valleys, with one spin), at K (2 valleys, with one spin, 0.03 eV lower) and at A (one valley, 0.14 eV lower). Valleys with a barrier of under 15 meV between them count as one. Where the coupling parts the spins, a valley that is named for a point may lie beside it.", "The highest power factor is sought among the dopings of 10¹⁷ to 10²¹ per cm³ that give the coefficient the carriers' own sign, and leave the Fermi level within 0.5 eV of the gap. At 300, 600 and 900 K it is still rising at one of those limits."], "on_the_method": {"known_error": "In our only tests with gaps over 1 eV in r²SCAN, on three oxides and TiCoSb, whose gaps reach 2.2 eV, it fell short of all 14 measured coefficients, typically by a third."}}, "run_times": {"this_property": ["r²SCAN+SOC single point with band energies (7 atoms, 150 k-points, bands at 60 k-points): 7 s on 16 vCPUs (AMD EPYC).", "r²SCAN+SOC single point with band energies, 2 runs (7 atoms, 150 k-points): 6 s (bands at 3 k-points) and 32 s (bands at 160 k-points) on 4 vCPUs.", "BoltzTraP2, band interpolation and Boltzmann transport (7 atoms, 12 bands, 183 irreducible k-points): 10 s on 4 vCPUs (Intel Xeon).", "BoltzTraP2, band interpolation and search for valleys (7 atoms, 12 bands, 183 irreducible k-points): 3 s on 4 vCPUs (Intel Xeon).", "Together these used 5.3 vCPU-minutes."]}}